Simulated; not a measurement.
{"property": "how strain changes a hop's barrier", "host": "zinc-blende ZnTe", "formula": "ZnTe", "defect": "an interstitial Au", "symbol": "Au_i", "method": "Plane-wave PAW DFT, in a supercell of 256 sites with one k-point away from Γ, Gaussian smearing of 0.01 eV and no symmetry, at 0 K and without vibrations, dispersion or spin–orbit coupling. The starts are the lowest form and the highest saddle of the lowest path for long-range travel that a search with elastic bands had found in r²SCAN, without strain and with an older build. r²SCAN relaxed the atoms to 0.005 eV/Å without strain, and to 0.01 at each strain of the series. The saddle, to twice those forces, came from a minimum-mode search that tested its curvature and order once but not its ends, and was mostly followed by relaxations across that mode and our own Newton steps along it. HSE06 and PBEsol each moved the atoms again, without strain. Each method has its own lattice and elastic constants, and its cutoff's middle is 450 eV in r²SCAN, 390 eV in HSE06 and 390 eV in PBEsol. Each relaxed cell was searched for lower electronic states. A strained one starts from the unstrained structure and magnetic order, so another form may come lower under strain. Dipoles come from the stress less the perfect supercell's, averaged over the defect's own symmetry. Charged formation energies have Kumagai and Oba's correction, with r²SCAN's static permittivity and its slope in the strain. Their dipoles take the band edge's own slope, in place of the program's estimated offset. A barrier is a plain difference of energies.", "known_error": "This kind missed its check against measurements. The main methods missed five measured migration volumes, all small, by 93% of their mean size on average. Only one was in a host with a gap, germanium, where r²SCAN has the right sign but over twice the size. No saddle's anisotropy was checked. A migration volume can depend on the supercell's size, mostly in oxides and Ge. In r²SCAN a larger supercell changed 13 of 77 migration volumes by over 10% and 0.5 Å³, with a median of 19% among those. Ten of them were among the 32 in oxides, and two among the five in Ge.", "definitions": "Strain and stress are positive in tension. The conventional cell's a lies along x and its b in the plane of x and y, and tensors are listed as xx, yy, zz, yz, xz and xy. The elastic dipole is minus the formation energy's slope in the strain, with the atoms' chemical potentials fixed. The relaxation volume is that energy's slope in the pressure, where 1 Å³ is 6.24 meV/GPa. It's the crystal's change of volume at a fixed number of sites. An atom's listed neighbours are only its nearest, and may leave out bonds that are over about a tenth longer. A charged defect's values depend on where its electrons go, and have the Fermi level tied to the valence band's top unless they name the conduction band. Where a strain splits either edge, dipoles and slopes take its mean. The barrier is the saddle's energy over the lowest form's, which needn't lie beside it, and leaves out the defect's formation. The migration dipole is the saddle's less the mean over the lowest form's orientations, and a positive migration volume means that pressure raises the barrier. Under biaxial strain the crystal is a film on the named plane with a free face, and under uniaxial stress a bar along the named direction with free sides, both by linear elasticity. Slopes are for the printed orientation under each equivalent plane or direction. The series takes at each sign the one that lowers the energy most, as if the defect could turn, and does so for the form and the saddle separately, so it gives the easiest copy of this hop, which needn't be enough for long-range travel. The barrier's slopes hold only while a strain splits the lowest form's orientations by less than kT.", "notes": ["This charge needn't be the stable one at a given Fermi level."], "host_crystal": {"space_group": "F-43m", "a_b_c_Å": {"r²SCAN": [6.114, 6.114, 6.114], "HSE06": [6.146, 6.146, 6.146], "PBEsol": [6.066, 6.066, 6.066]}, "volume_per_atom_Å3": {"r²SCAN": 28.57, "HSE06": 29.02, "PBEsol": 27.9}, "bulk_modulus_GPa": {"r²SCAN": 50, "HSE06": 48, "PBEsol": 50}, "elastic_constants_in_r²SCAN_GPa": {"C11": 72, "C12": 39, "C44": 34}, "band_gap_eV": {"r²SCAN": 1.8, "HSE06": 2.16, "PBEsol": 1.24}, "gap_under_pressure_meV_per_GPa": {"r²SCAN": 101.0, "HSE06": 109.3, "PBEsol": 94.1}}, "lowest_form": {"charge": -1, "net_spin_μB": 0, "structure_in_r²SCAN": {"point_group_within_0.04_Å": "-43m", "in_words": "One Au lies between the sites, with 4 Zn at 2.56 Å.", "nearest_atoms_Å": ["Au 0.00 0.00 0.00", "Zn 1.48 -1.48 1.48", "Zn -1.48 1.48 1.48", "Zn -1.48 -1.48 -1.48", "Zn 1.48 1.48 -1.48"]}, "Bader_charges_and_volumes_in_r²SCAN": "Au -0.68 e and 25.0 Å³; the perfect host's Te -0.61 e and 40.1 Å³; the perfect host's Zn +0.61 e and 17.0 Å³", "elastic_dipole_eV": {"r²SCAN": [7.1, 7.1, 7.1, 0.0, 0.0, 0.0], "HSE06": [6.8, 6.8, 6.8, 0.0, 0.0, 0.0], "PBEsol": [6.4, 6.4, 6.4, 0.0, 0.0, 0.0]}, "relaxation_volume_Å3": {"r²SCAN": 23.0, "HSE06": 23.0, "PBEsol": 20.5}, "relaxation_volume_with_the_Fermi_level_at_the_conduction_band_Å3": {"r²SCAN": 6.8, "HSE06": 5.5, "PBEsol": 5.5}}, "saddle": {"charge": -1, "net_spin_μB": 0, "structure_in_r²SCAN": {"point_group_within_0.04_Å": "m", "in_words": "One Au lies between the sites, with 3 Zn at 2.66 to 2.76 Å, 4 Te at 2.98 to 3.00 Å, 1 Zn at 3.00 Å and 2 Zn at 3.17 Å. The host's other largest moves are Te by 0.59 Å and Zn by 0.50 Å.", "nearest_atoms_Å": ["Au 0.00 0.00 0.00", "Zn 0.01 2.66 -0.09", "Zn 0.01 -0.10 2.66", "Zn 2.76 -0.08 -0.08", "Te -1.76 1.49 -1.88", "Te -1.76 -1.88 1.49", "Te 1.53 -1.82 -1.82", "Zn -2.99 -0.18 -0.18", "Te 1.81 1.69 1.70", "Zn -0.10 -0.16 -3.16", "Zn -0.10 -3.16 -0.16", "Zn 3.30 3.16 3.17"]}, "Bader_charges_and_volumes_in_r²SCAN": "Au -0.69 e and 26.2 Å³", "elastic_dipole_eV": {"r²SCAN": [4.0, 4.2, 4.2, 1.6, 2.9, 2.9], "HSE06": [4.2, 4.1, 4.1, 1.4, 2.7, 2.7], "PBEsol": [3.0, 3.0, 3.0, 0.5, 0.5, 0.5]}, "relaxation_volume_Å3": {"r²SCAN": 13.3, "HSE06": 14.0, "PBEsol": 9.5}, "relaxation_volume_with_the_Fermi_level_at_the_conduction_band_Å3": {"r²SCAN": -2.8, "HSE06": -3.5, "PBEsol": -5.6}}, "hop": {"largest_moves_between_its_ends": "Au by (3.2, 0.0, -3.2) Å", "barrier_eV": {"r²SCAN": 0.47, "HSE06": 0.44, "PBEsol": 0.31}, "migration_dipole_eV": {"r²SCAN": [-3.1, -2.9, -2.9, 1.6, 2.9, 2.9], "HSE06": [-2.6, -2.7, -2.7, 1.4, 2.7, 2.7], "PBEsol": [-3.5, -3.5, -3.5, 0.5, 0.5, 0.5]}, "migration_volume_Å3": {"r²SCAN": -9.6, "HSE06": -9.0, "PBEsol": -11.0}, "slopes_of_the_barrier": {"meV_per_%_of_biaxial_strain": {"(0 0 1), (0 1 0)": {"r²SCAN": 28, "HSE06": 24, "PBEsol": 31}, "(1 0 0)": {"r²SCAN": 25, "HSE06": 26, "PBEsol": 31}}, "meV_per_%_of_strain_under_uniaxial_stress": {"[1 1 0], [1 0 1]": {"r²SCAN": -16, "HSE06": -16, "PBEsol": 10}, "[1 -1 0], [1 0 -1]": {"r²SCAN": 44, "HSE06": 40, "PBEsol": 20}, "[0 1 1]": {"r²SCAN": -3, "HSE06": -1, "PBEsol": 10}, "[0 1 -1]": {"r²SCAN": 28, "HSE06": 27, "PBEsol": 20}}}, "classical_rates_with_an_assumed_prefactor_of_1e13_per_s": {"at_400_°C": {"log10_of_hops_per_s": {"r²SCAN": 9.5, "HSE06": 9.7, "PBEsol": 10.6}, "factor_at_1_GPa_of_pressure": {"r²SCAN": 2.8, "HSE06": 2.6, "PBEsol": 3.3}, "range_of_the_methods_in_decades": 1.2}}}, "agreement_of_the_methods": "Each of the defect's volumes and slopes has 3 methods. Of the 11 that aren't close to zero, they differ on the sign of 2 (the uniaxial slope for the barrier on [1 1 0] and the uniaxial slope for the barrier on [0 1 1]), and their range is a median 30% of the largest size.", "series_in_r²SCAN": {"hydrostatic_pressure": {"volume_change_%": [-1.5, 0.0, 1.5], "pressure_GPa": [0.77, 0.0, -0.72], "lowest_form": {"mean_distance_from_Au_to_its_4_nearest_Zn_Å": [2.558, 2.564, 2.57]}, "saddle": {"mean_distance_from_Au_to_its_3_nearest_Zn_Å": [2.693, 2.692, 2.693]}, "barrier_eV": [0.421, 0.469, 0.511]}, "biaxial_strain_on_(0 0 1)_unless_another_is_named": {"strain_%": [-2.0, -1.0, 0.0, 1.0, 2.0], "stress_GPa": [-1.47, -0.71, 0.0, 0.66, 1.27], "volume_change_per_unit_strain": 0.91, "lowest_form": {"mean_distance_from_Au_to_its_4_nearest_Zn_Å": [2.557, 2.56, 2.564, 2.568, 2.572]}, "saddle": {"plane": ["(0 0 1)", "(0 0 1)", null, "(1 0 0)", "(1 0 0)"], "mean_distance_from_Au_to_its_3_nearest_Zn_Å": [2.719, 2.693, 2.692, 2.69, 2.698]}, "barrier_eV": [0.367, 0.429, 0.469, 0.484, 0.479]}, "uniaxial_stress_along_[1 1 0]_unless_another_is_named": {"strain_%": [-1.0, 0.0, 1.0], "stress_GPa": [-0.69, 0.0, 0.66], "volume_change_per_unit_strain": 0.45, "lowest_form": {"mean_distance_from_Au_to_its_4_nearest_Zn_Å": [2.562, 2.564, 2.566]}, "saddle": {"direction": ["[1 -1 0]", null, "[1 1 0]"], "mean_distance_from_Au_to_its_3_nearest_Zn_Å": [2.676, 2.692, 2.683]}, "barrier_eV": [0.423, 0.469, 0.448]}}, "run_times": ["r²SCAN relaxation and search for lower states of the perfect supercell, in the DFT code (256 atoms): 494 s on 32 vCPUs (AMD EPYC).", "r²SCAN relaxation and search for lower states, in the DFT code (257 atoms): 1,114 s on 32 vCPUs (AMD EPYC 9755).", "r²SCAN relaxations and searches for lower states under strain of the perfect supercell, in the DFT code, 5 runs (256 atoms): 1,006 to 2,238 s each on 32 vCPUs (AMD EPYC 9755).", "r²SCAN relaxations and searches for lower states under strain, in the DFT code (257 atoms): 16,479 s on 32 vCPUs (Intel Xeon Platinum 8259CL).", "r²SCAN saddle search and search for lower states, in the DFT code (257 atoms): 3,653 s on 32 vCPUs (AMD EPYC 9755).", "r²SCAN saddle searches and searches for lower states under strain, in the DFT code (257 atoms): 6,194 s on 32 vCPUs (Intel Xeon 6975P-C).", "HSE06 relaxation and search for lower states of the perfect supercell, in the DFT code (256 atoms): 110 s on one H100.", "HSE06 relaxation and search for lower states, in the DFT code (257 atoms): 120 s on one H100.", "HSE06 saddle search and search for lower states, in the DFT code (257 atoms): 140 s on one H100.", "PBEsol relaxation and search for lower states of the perfect supercell, in the DFT code (256 atoms): 418 s on 32 vCPUs (AMD EPYC 9755).", "PBEsol relaxation and search for lower states, in the DFT code (257 atoms): 395 s on 32 vCPUs (Intel Xeon 6975P-C).", "PBEsol saddle search and search for lower states, in the DFT code (257 atoms): 436 s on 32 vCPUs (Intel Xeon 6975P-C)."]}